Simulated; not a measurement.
{"formula": "K2MnF4", "space_group": "I4/mmm", "property": "infrared spectrum", "method": {"name": "r²SCAN+U (U = 1.7 eV on Mn), from the harmonic vibrations at Γ and the Born charges, with those charges from Berry phases, and with the electronic permittivity in HSE06", "program": "our DFT code", "known_error": "In our tests of r²SCAN on 200 measured infrared and Raman lines of 41 crystals, half of the frequencies were within 1.6% and nine in ten within 7%, soft ones worst, but no intensity was compared with a measurement; none of those tests was on a magnet."}, "notes": ["In our tests HSE06's electronic permittivity was 5% below the measured one in MnO, and 7 to 25% below PBEsol+U's in four oxides.", "By symmetry, the optical modes are 2A1g + 2Eg, seen in Raman spectra alone; 3A2u + 4Eu, seen in infrared spectra alone; and B2u, seen in neither.", "Only a few kinds of bond are examined in naming a mode's motion, so it may also stretch others.", "The magnetic order has less symmetry than the atoms, and the modes are averaged over its domains, so any splitting that it causes is left out.", "The lines are at their harmonic, transverse frequencies. Stability away from Γ wasn't calculated. Intensities are areas, averaged over directions and for a mole of the formula as it's written. A relative one has the largest as 100, and is null where symmetry forbids the line. Brackets give the direction of the field that is absorbed. Only the main shares of the kinetic energy are given.", "The remaining notes are on the crystal's structure and ground state.", "In our tests on five chlorides and bromides, the gap in r²SCAN with a U was up to 1.5 eV too narrow. We have tested no fluoride, whose gap may be several eV too narrow.", "r²SCAN+U can choose the wrong magnetic order, or give one to a crystal that really has none."], "caution": "The crystal's structure or ground state is in some doubt; see the notes after the results.", "values": {"infrared_active_lines": 7, "strongest_line_cm-1": 436, "its_intensity_km_per_mol": 387, "total_intensity_km_per_mol": 1344, "highest_polar_longitudinal_frequency_cm-1": 496, "lines": [{"frequency_cm-1": 82, "symmetry": "Eu (⊥ c)", "relative_intensity": 66, "raman_active": false, "kinetic_energy": "F 56%, K 41%"}, {"frequency_cm-1": 87, "symmetry": "Eg", "relative_intensity": null, "raman_active": true, "kinetic_energy": "K 92%"}, {"frequency_cm-1": 125, "symmetry": "Eg", "relative_intensity": null, "raman_active": true, "kinetic_energy": "F 92%"}, {"frequency_cm-1": 128, "symmetry": "Eu (⊥ c)", "relative_intensity": 8, "raman_active": false, "kinetic_energy": "F 68%, K 21%"}, {"frequency_cm-1": 146, "symmetry": "B2u", "relative_intensity": null, "raman_active": false, "kinetic_energy": "F 100%"}, {"frequency_cm-1": 161, "symmetry": "A2u (∥ c)", "relative_intensity": 30, "raman_active": false, "kinetic_energy": "K 58%, F 31%"}, {"frequency_cm-1": 179, "symmetry": "Eu (⊥ c)", "relative_intensity": 59, "raman_active": false, "kinetic_energy": "F 56%, Mn 43%"}, {"frequency_cm-1": 181, "symmetry": "A1g", "relative_intensity": null, "raman_active": true, "kinetic_energy": "K 100%"}, {"frequency_cm-1": 237, "symmetry": "A2u (∥ c)", "relative_intensity": 13, "raman_active": false, "kinetic_energy": "F 56%, Mn 41%"}, {"frequency_cm-1": 345, "symmetry": "A2u (∥ c)", "relative_intensity": 71, "raman_active": false, "kinetic_energy": "F 77%, Mn 22%", "motion": "stretches Mn–F"}, {"frequency_cm-1": 352, "symmetry": "A1g", "relative_intensity": null, "raman_active": true, "kinetic_energy": "F 100%", "motion": "stretches Mn–F"}, {"frequency_cm-1": 436, "symmetry": "Eu (⊥ c)", "relative_intensity": 100, "raman_active": false, "kinetic_energy": "F 83%, Mn 17%", "motion": "stretches Mn–F"}]}, "structure": {"cell": {"a": 4.176, "c": 13.204}, "sites": [["K", "4e", 0, 0, 0.3546], ["Mn", "2a", 0, 0, 0], ["F", "4c", 0, 0.5, 0], ["F", "4e", 0, 0, 0.1597]], "relaxed_in": "r²SCAN+U (U = 1.7 eV on Mn)", "starting_structure": "a calculated one from the Materials Project"}, "ground_state": {"method": "r²SCAN+U", "program": "our DFT code", "energy_above_hull_meV_per_atom": 1, "magnetic_order": "antiferromagnetic"}, "repeats": [{"of": "the infrared spectrum", "report": ["Where the record gives no value, any figure that this repeat has for it isn't a value either.", "The force constants were calculated again, by displacements in VASP with r²SCAN+U, on the first calculation's structure, with no atom relaxed again. The highest mode lies at 440 cm⁻¹. The line at 436 cm⁻¹ moves to 440. The strengths rest on Born charges from Berry phases in VASP with r²SCAN+U. The strongest line, at 440 cm⁻¹ and of symmetry Eu, has 377 km/mol for each formula unit. All the infrared modes together have 1333, or 11.58 km/mol for each Å³. The strongest has 28% of the whole spectrum's strength."]}], "notes_on_the_results": {"notes": ["The Born charges, as means over directions and each element's atoms, are 1.16 for K, 2.24 for Mn and −1.14 for F. A line's dipole needn't follow from the mean Born charges, since their principal values run from −1.75 to −0.81 for F.", "The remaining notes are on the crystal's structure and ground state.", "Learned potentials relaxed some other structures of this formula and put them higher, and DFT didn't calculate them, so one may still be lower."]}, "run_times": {"this_property": ["Our DFT code, r²SCAN+U finite-difference Γ-point phonons with their ground state (14 atoms, 36 k-points, spin-polarised): 56 s on 16 vCPUs (AMD EPYC).", "Our DFT code, r²SCAN+U single point with Berry-phase polarisation, 8 runs (14 atoms, 4×4×4 k-mesh, spin-polarised): 13 to 24 s each on 4 vCPUs (AMD EPYC), summing to 2.9 min.", "Our DFT code, r²SCAN+U single point with Berry-phase polarisation, 3 runs (14 atoms, 4×4×4 k-mesh, spin-polarised): 12 to 13 s each on 16 vCPUs (AMD EPYC), summing to 38 s.", "Our DFT code, HSE06 single point (14 atoms, 16 k-points, spin-polarised): 13 s on 16 vCPUs (AMD EPYC).", "Our DFT code, HSE06 DFPT permittivity and Born charges with their ground state (14 atoms, 16 k-points, further k-points of its own for the field's response, spin-polarised): 2.5 min on 16 vCPUs (AMD EPYC).", "Together these used 80 vCPU-minutes."]}}